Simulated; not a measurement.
{"material": "amorphous SiO₂/largely crystalline HfO₂ with an oxide layer of 75% Y and 25% Ti", "family": "dipole layers between amorphous silica and largely crystalline hafnia", "design": {"dopant": "Ti", "codopant": "Y", "share": 75}, "added_cations_1e14_per_cm2": {"Ti": 1.81, "Y": 5.44}, "method": "Learned potentials made this structure. NEP89 quenched the two films, and PET-MAD relaxed them, and then, with every mass set to 25 u, melted the middle of the stack at 5000 K, held it at 3200 K for 4.5 ps, cooled it to 1400 K in 9 ps and then to 100 K, and relaxed it. r²SCAN at 500 eV (PAW, Γ point, dipole correction) then relaxed it for up to 12 steps, towards 0.12 eV/Å. Atoms tagged 0 stayed where the potentials put them, and those tagged 2 moved as one body. The undoped stacks' and crystalline oxides' values were calculated beforehand in the DFT code, with the same PAW files. A threshold shift is the vacuum step of a blank, which is the same stack with a layer of HfO₂, less this stack's.", "check_against_measurements": "This method missed its check: for six elements, differences between mean shifts were 0.32 V off, where 0.25 was allowed and predicting no change gives 0.44. That supports a large change's direction, and not its size. The other quantities are unchecked. Measured with Ti alone, in other stacks: about +0.25 V for 1 nm of its oxide (Maeng et al., Applied Physics Letters 96, 082905, 2010). Measured with Y alone, in other stacks: −0.14 V for 0.1 nm of its oxide, and −0.22 V for 0.7 nm (Zheng et al., IEEE Transactions on Electron Devices, 2022).", "limits": "There is no silicon channel, gate metal or fixed charge, and the layer was put at the interface by hand. The potentials have no explicit long-range electrostatics. PET-MAD's energies favour large dipoles more than r²SCAN's do, so it probably exaggerates differences between layers. The slab's free faces can set its gap. The melt's height is fixed by an assumed volume for each oxide, which the added thickness mostly repeats.", "note": "This is one small glass. Its step scatters from glass to glass by 0.6 to 1.2 V, depending on the layer, so only the mean of many is a prediction. A state's shares are as the DFT code divides it among the atoms, and another division would give other shares.", "zero_of_the_shifts": "The blank only adds HfO₂ to HfO₂, which should shift nothing, yet its vacuum step lies 0.26 ± 0.05 V from that of the stack with no layer, for an unknown cause. So the zero of these shifts is unsure by about that much, and those from the blank were mostly more negative than the measured ones. This layer's mean shift is negative from the blank and positive from the stack with no layer, so the calculation doesn't show which way it moves a threshold.", "threshold_shift_of_all_cells_V": {"mean": -0.217, "standard_error": 0.07, "cells": 128, "mean_from_the_stack_with_no_layer": 0.047}, "r2SCAN": {"vacuum_step_hafnia_less_silica_eV": 0.855, "slab_gap_eV": 2.985, "highest_filled_state_shares": {"Si": 0.0, "O": 0.94, "Hf": 0.06, "Y": 0.0, "Ti": 0.0}, "lowest_empty_state_shares": {"Si": 0.01, "O": 0.24, "Hf": 0.07, "Y": 0.01, "Ti": 0.68}, "threshold_shift_V": -2.395, "largest_force_left_eV_per_angstrom": 0.602, "dopants": {"Ti": {"effective_coordination_number": 4.07, "oxygen_bond_angstrom": 1.853, "share_of_its_oxygens_on_Si": 0.0, "share_of_its_oxygens_on_Hf": 0.75}, "Y": {"effective_coordination_number": 4.94, "oxygen_bond_angstrom": 2.238, "share_of_its_oxygens_on_Si": 0.55, "share_of_its_oxygens_on_Hf": 0.48}}, "Si_O_Si_bridges": 40, "oxygens_on_one_Si": 16, "O_O_bonds": 0}, "structure_from_the_learned_potentials": {"cell_angstrom": [10.5, 10.5, 30.0], "elements": "Si O Si O O O O Si Si Si O Si Si O O O O O Si O O O Si Si O O Si O O Si Si O Si O O O O O Si O O Si O O O O O Si Si O O O O Si Si O O O O O O Si Si O O O O Si O Si O O O Hf Hf O Hf Hf O Hf Hf O O O O O O O O O Hf Hf Hf O O O O O O O Hf Hf Hf Hf O O O O Hf O O O Hf O O Hf O O O O O Hf O O O O O Hf O O O O Hf O Hf Hf Hf Hf O O O O O Hf Y Ti Y O O O O O Y O Y O O O O Y O O O Ti Y", "tags": "111110010000110110011101010101100001001110000101001011000001110010111011222111211211211111222111121211121212111112122212112122121112111112111221111111111111111111111", "positions_angstrom": [[7.587, 6.807, 10.178], [8.119, 9.458, 12.515], [0.609, 1.16, 14.192], [6.134, 3.84, 12.827], [7.212, 0.09, 10.214], [4.228, 0.771, 6.341], [3.615, 0.023, 8.695], [2.423, 6.745, 11.972], [8.544, 1.323, 6.457], [1.654, 8.799, 6.961], [7.317, 7.693, 6.438], [6.32, 3.353, 6.493], [10.425, 6.683, 10.429], [6.82, 2.897, 10.419], [10.498, 6.438, 8.882], [10.213, 5.347, 11.319], [1.338, 7.274, 10.883], [3.289, 8.769, 6.792], [4.272, 9.977, 7.31], [9.022, 7.525, 10.496], [0.572, 9.384, 12.337], [1.582, 7.108, 18.187], [1.027, 1.058, 6.172], [5.531, 3.191, 9.46], [3.034, 5.487, 8.358], [4.241, 2.463, 10.066], [7.544, 6.204, 7.08], [7.401, 5.97, 16.143], [8.376, 9.32, 8.321], [7.154, 2.919, 11.999], [8.887, 5.007, 12.151], [3.107, 3.1, 7.467], [0.102, 6.146, 7.302], [7.594, 2.522, 5.908], [7.888, 10.376, 6.041], [1.566, 3.704, 9.452], [9.104, 5.886, 6.773], [1.35, 9.315, 8.503], [0.439, 0.22, 11.447], [9.772, 0.223, 10.31], [3.743, 6.165, 11.105], [2.081, 4.222, 8.002], [1.308, 1.248, 7.778], [0.946, 4.78, 6.995], [2.177, 1.953, 5.394], [0.602, 1.491, 12.485], [8.712, 1.345, 8.101], [7.025, 10.471, 11.94], [7.343, 9.203, 7.041], [6.665, 4.953, 6.5], [4.735, 5.292, 14.336], [1.139, 9.95, 5.914], [7.255, 1.426, 12.61], [4.119, 6.031, 9.409], [8.544, 0.18, 9.225], [5.803, 9.532, 7.433], [6.145, 2.661, 7.971], [0.892, 7.412, 6.652], [7.179, 6.339, 8.659], [7.617, 5.497, 11.184], [2.007, 5.507, 12.872], [5.442, 8.447, 18.531], [2.012, 0.276, 8.889], [4.918, 3.121, 5.656], [8.697, 3.422, 12.21], [10.025, 1.533, 5.812], [1.786, 0.622, 10.466], [1.572, 8.932, 13.657], [5.243, 4.83, 9.519], [3.613, 2.255, 6.167], [6.407, 7.619, 10.881], [0.067, 5.683, 15.875], [2.009, 9.675, 22.757], [9.015, 8.003, 23.888], [0.276, 5.567, 22.279], [0.206, 6.303, 20.377], [9.0, 2.668, 21.744], [7.915, 1.659, 15.405], [9.024, 4.577, 22.785], [5.357, 6.574, 15.903], [7.772, 8.674, 14.321], [7.266, 6.758, 24.015], [0.31, 1.846, 17.839], [7.336, 1.099, 21.455], [5.513, 1.611, 23.462], [8.693, 9.906, 19.547], [9.203, 7.143, 18.164], [5.531, 10.105, 18.782], [8.879, 4.404, 17.984], [3.739, 1.104, 21.476], [3.756, 0.276, 23.294], [7.257, 0.275, 23.306], [5.512, 8.012, 23.881], [3.167, 5.935, 20.354], [1.614, 4.151, 17.765], [1.743, 10.438, 14.286], [2.199, 2.178, 19.6], [3.767, 9.198, 24.598], [8.683, 5.787, 13.533], [9.016, 1.607, 23.478], [10.4, 3.566, 18.852], [2.052, 2.392, 16.885], [3.695, 0.85, 19.457], [3.776, 5.57, 22.278], [3.416, 6.502, 16.246], [2.014, 1.611, 23.46], [0.272, 8.822, 20.398], [2.004, 7.104, 22.081], [7.517, 5.88, 18.319], [3.792, 3.609, 21.333], [5.447, 8.465, 16.826], [9.02, 2.137, 19.671], [2.042, 2.68, 21.674], [5.526, 4.584, 22.775], [9.609, 0.783, 14.625], [0.254, 0.273, 23.305], [5.506, 7.104, 22.075], [3.765, 6.756, 24.018], [9.112, 8.034, 15.491], [0.261, 9.193, 24.606], [4.054, 7.882, 19.059], [0.246, 0.097, 19.344], [7.255, 9.196, 24.606], [0.27, 9.6, 17.61], [2.025, 4.581, 22.776], [0.266, 6.752, 24.024], [7.276, 3.608, 21.326], [7.28, 5.568, 22.277], [0.29, 1.11, 21.424], [5.87, 2.142, 15.162], [6.191, 7.466, 14.139], [5.514, 9.676, 22.746], [7.374, 0.938, 19.367], [2.303, 9.907, 19.582], [0.158, 7.823, 16.824], [9.085, 7.76, 20.104], [5.529, 2.694, 21.718], [2.011, 8.007, 23.886], [3.558, 2.83, 13.124], [0.245, 3.673, 20.996], [7.378, 1.238, 17.293], [9.018, 7.1, 22.08], [9.009, 9.671, 22.76], [2.03, 7.757, 20.035], [3.354, 5.597, 18.289], [8.894, 5.25, 15.383], [2.082, 5.376, 15.053], [4.454, 7.538, 9.059], [3.543, 1.116, 17.355], [5.497, 10.013, 12.012], [5.532, 5.618, 17.747], [6.834, 7.808, 18.994], [2.481, 2.898, 11.238], [1.212, 7.926, 14.839], [5.213, 9.239, 10.094], [7.816, 5.91, 20.291], [6.998, 10.28, 15.059], [5.536, 1.967, 19.706], [1.194, 2.381, 15.042], [5.741, 6.021, 12.546], [8.623, 3.494, 15.2], [3.416, 3.594, 15.817], [2.789, 8.128, 12.803], [4.659, 3.359, 14.387], [5.428, 0.261, 16.547]]}, "structure_after_r2SCAN": {"cell_angstrom": [10.5, 10.5, 30.0], "elements": "Si O Si O O O O Si Si Si O Si Si O O O O O Si O O O Si Si O O Si O O Si Si O Si O O O O O Si O O Si O O O O O Si Si O O O O Si Si O O O O O O Si Si O O O O Si O Si O O O Hf Hf O Hf Hf O Hf Hf O O O O O O O O O Hf Hf Hf O O O O O O O Hf Hf Hf Hf O O O O Hf O O O Hf O O Hf O O O O O Hf O O O O O Hf O O O O Hf O Hf Hf Hf Hf O O O O O Hf Y Ti Y O O O O O Y O Y O O O O Y O O O Ti Y", "tags": "111110010000110110011101010101100001001110000101001011000001110010111011222111211211211111222111121211121212111112122212112122121112111112111221111111111111111111111", "positions_angstrom": [[7.578, 6.845, 10.149], [8.098, 9.3, 12.451], [0.709, 1.284, 14.091], [6.057, 3.683, 12.674], [7.226, 0.048, 10.218], [4.228, 0.771, 6.341], [3.615, 0.023, 8.695], [2.44, 6.81, 11.916], [8.544, 1.323, 6.457], [1.654, 8.799, 6.961], [7.317, 7.693, 6.438], [6.32, 3.353, 6.493], [10.41, 6.735, 10.429], [6.874, 2.797, 10.358], [10.498, 6.438, 8.882], [10.18, 5.484, 11.427], [1.346, 7.316, 10.82], [3.289, 8.769, 6.792], [4.272, 9.977, 7.31], [9.005, 7.574, 10.445], [0.576, 9.475, 12.242], [1.613, 7.189, 17.927], [1.027, 1.058, 6.172], [5.554, 3.178, 9.47], [3.034, 5.487, 8.358], [4.254, 2.463, 10.071], [7.544, 6.204, 7.08], [7.293, 6.327, 15.801], [8.376, 9.32, 8.321], [7.206, 2.863, 11.941], [8.78, 5.1, 12.118], [3.107, 3.1, 7.467], [0.102, 6.146, 7.302], [7.594, 2.522, 5.908], [7.888, 10.376, 6.041], [1.53, 3.712, 9.429], [9.104, 5.886, 6.773], [1.35, 9.315, 8.503], [0.45, 0.326, 11.4], [9.783, 0.302, 10.276], [3.756, 6.217, 11.043], [2.081, 4.222, 8.002], [1.308, 1.248, 7.778], [0.946, 4.78, 6.995], [2.177, 1.953, 5.394], [0.638, 1.627, 12.39], [8.712, 1.345, 8.101], [7.069, 10.406, 11.952], [7.343, 9.203, 7.041], [6.665, 4.953, 6.5], [4.818, 5.126, 14.27], [1.139, 9.95, 5.914], [7.453, 1.372, 12.581], [4.146, 6.038, 9.379], [8.544, 0.18, 9.225], [5.803, 9.532, 7.433], [6.145, 2.661, 7.971], [0.892, 7.412, 6.652], [7.179, 6.339, 8.659], [7.608, 5.454, 11.003], [2.049, 5.543, 12.776], [5.405, 8.582, 18.293], [2.012, 0.276, 8.889], [4.918, 3.121, 5.656], [8.696, 3.497, 12.153], [10.025, 1.533, 5.812], [1.808, 0.662, 10.438], [1.611, 9.059, 13.521], [5.252, 4.816, 9.515], [3.613, 2.255, 6.167], [6.389, 7.623, 10.869], [-0.111, 5.682, 15.376], [1.927, 9.737, 22.377], [8.933, 8.065, 23.507], [0.194, 5.629, 21.899], [0.014, 6.173, 19.95], [8.905, 2.756, 21.387], [7.901, 1.489, 15.03], [8.942, 4.639, 22.404], [5.108, 6.626, 15.653], [7.696, 8.365, 14.19], [7.184, 6.82, 23.635], [0.244, 1.968, 17.848], [7.291, 1.166, 21.085], [5.431, 1.673, 23.081], [8.677, 10.037, 19.207], [9.162, 7.218, 17.804], [5.586, 10.229, 18.454], [8.704, 4.592, 17.353], [3.638, 1.207, 21.104], [3.674, 0.338, 22.914], [7.175, 0.337, 22.926], [5.43, 8.074, 23.5], [3.147, 6.038, 19.972], [1.337, 4.281, 17.366], [1.871, 10.586, 14.095], [2.542, 2.437, 19.016], [3.686, 9.26, 24.217], [8.266, 5.923, 13.396], [8.934, 1.669, 23.097], [10.171, 3.821, 18.541], [2.061, 2.36, 16.958], [3.773, 0.834, 19.105], [3.694, 5.632, 21.897], [3.169, 6.341, 15.911], [1.933, 1.673, 23.079], [0.241, 8.783, 20.045], [1.922, 7.166, 21.7], [7.343, 6.073, 17.968], [3.716, 3.702, 20.972], [5.243, 8.485, 16.622], [8.73, 2.5, 19.279], [1.996, 2.751, 21.299], [5.444, 4.646, 22.394], [9.73, 0.836, 14.485], [0.173, 0.335, 22.924], [5.424, 7.165, 21.695], [3.683, 6.818, 23.638], [9.176, 8.344, 15.297], [0.179, 9.255, 24.226], [4.043, 8.191, 18.984], [0.167, 0.092, 19.038], [7.173, 9.258, 24.226], [0.349, 9.703, 17.268], [1.943, 4.643, 22.396], [0.184, 6.814, 23.644], [7.181, 3.68, 21.045], [7.199, 5.63, 21.897], [0.229, 1.186, 20.995], [5.785, 1.955, 14.855], [5.818, 7.505, 13.905], [5.432, 9.738, 22.365], [7.321, 1.061, 18.987], [2.214, 10.077, 19.337], [0.192, 7.925, 16.523], [9.067, 7.778, 19.74], [5.447, 2.772, 21.371], [1.93, 8.069, 23.506], [3.316, 2.948, 13.204], [0.208, 3.698, 20.602], [7.357, 1.218, 16.92], [8.936, 7.162, 21.699], [8.927, 9.733, 22.38], [2.104, 7.9, 19.701], [3.157, 5.474, 17.973], [8.701, 5.113, 15.431], [1.897, 4.918, 14.885], [4.501, 7.533, 8.986], [3.478, 0.928, 17.035], [5.501, 10.119, 12.02], [5.39, 5.71, 17.479], [6.808, 7.937, 18.705], [2.488, 2.98, 11.222], [1.213, 8.082, 14.682], [5.12, 9.222, 10.186], [7.739, 5.888, 19.88], [6.979, 10.098, 14.778], [5.515, 2.063, 19.37], [1.194, 2.515, 15.002], [5.762, 5.899, 12.472], [8.344, 3.44, 14.89], [3.496, 3.521, 15.926], [2.816, 8.238, 12.659], [4.613, 3.281, 14.373], [5.366, 0.204, 16.163]]}, "run_times": ["melt and quench of 2 cells with the learned potential PET-MAD, 64 runs (165 atoms): 2,120 to 9,281 s each on 4 vCPUs (AMD EPYC, Intel Xeon).", "r²SCAN relaxation, 128 runs (165 atoms): 113 to 1,138 s each on 16 vCPUs (AMD EPYC, Intel Xeon).", "HSE06 single point, 4 runs (165 atoms): 720 to 931 s each on 16 vCPUs (Intel Xeon)."]}